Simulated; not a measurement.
{"formula": "RbAgB2Cl8", "space_group": "R-3", "property": "effective masses", "method": {"name": "r²SCAN+rVV10 without spin–orbit coupling or phonons, as the bare bands' conductivity masses, averaged over each edge's carriers at 300 K", "program": "The DFT code and BoltzTraP2 26.3.1", "known_error": "We have no test on bands as narrow as its holes', whose masses depend strongly on the functional, and whose real carriers often hop as small polarons, while in our tests the electrons' masses of 12 semiconductors were 8% off HSE06's."}, "notes": ["A carrier's mass is the harmonic mean over directions.", "The distance to the next band is the least at one k-point, among the states within 0.1 eV of the edge.", "A density-of-states mass gives the effective density of states at 300 K, and can lie under the conductivity mass where a band isn't parabolic.", "Coordinates of k are in the reciprocal axes of the conventional cell.", "The remaining notes are on the crystal's structure and ground state.", "r²SCAN+rVV10 puts Cu's and Ag's filled d levels too high, so such a compound's gap is typically 1 to 2 eV too narrow, and can close."], "structure": {"cell": {"a": 6.014, "c": 26.305}, "sites": [["Rb", "3a", 0, 0, 0], ["Ag", "3b", 0, 0, 0.5], ["B", "6c", 0, 0, 0.2515], ["Cl", "6c", 0, 0, 0.3219], ["Cl", "18f", 0.0209, 0.303, 0.7716]], "relaxed_in": "r²SCAN+rVV10", "starting_structure": "a calculated one from the Alexandria database"}, "values": {"electron_mass_mₑ": 1.2, "electron_masses_by_direction_mₑ": {"in the ab plane": 1.1, "along c": 1.4}, "electron_density_of_states_mass_mₑ": 1.1, "effective_density_of_conduction_states_at_300_K_per_cm3": 2.8e+19, "conduction_bottom_at": "Γ", "distance_to_the_next_conduction_band_eV": 1.3, "hole_mass_mₑ": 3.8, "hole_masses_by_direction_mₑ": {"in the ab plane": 2.7, "along c": 27}, "hole_density_of_states_mass_mₑ": 8.3, "effective_density_of_valence_states_at_300_K_per_cm3": 6e+20, "valence_top_at": "zone-boundary point k = (0.5, 0, 0.5)", "distance_to_the_next_valence_band_eV": 0.07}, "ground_state": {"method": "r²SCAN+rVV10", "program": "dft", "energy_above_hull_meV_per_atom": 8, "magnetic_order": "none"}, "run_times": {"this_property": ["r²SCAN+rVV10 single point with band energies (12 atoms, 32 k-points, bands at 35 k-points): 12 s on 4 vCPUs (Intel Xeon).", "r²SCAN+rVV10 single point with band energies, 4 runs (12 atoms, 32 k-points): from 5 s (bands at 267 k-points) to 17 s (bands at 320 k-points) on 16 vCPUs, summing to 33 s.", "BoltzTraP2, band interpolation and Boltzmann transport (12 atoms, 3 bands, 528 irreducible k-points): 3 s on 4 vCPUs (AMD EPYC).", "Together these used 9.8 vCPU-minutes."]}}